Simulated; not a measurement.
{"kind": "a ferroelectric domain wall's energy and its barrier to moving", "material": "MgSe", "phase": "wurtzite (P6₃mc), whose non-polar parent has flat hexagonal layers. That phase is assumed, and needn't be the stable one, nor switch in practice", "condition": "a bulk crystal strained across its polar axis, by +3% in both directions, with c relaxed, as in a film", "wall": "180° wall on (21-30), an IDB* with a kink every 2½ cells, whose step moves those kinks", "method": "Plane-wave PAW DFT at 0 K, with no applied field and no zero-point energy, in our DFT code, whose builds are named with the runs below. The main method is r²SCAN+rVV10, on whose forces the structures were relaxed. The periodic cell has 108 sites and two walls, and is 38 Å long. Its first two vectors are the single domain's, and its third was free, under that domain's own stress, so that the energies are enthalpies. The two domains were joined at a plane and relaxed, from 3 starts. The learned potential PET-MAD then relaxed 15 shaken or shifted copies of one wall, and DFT tried 1 of the other forms that it found. The step is a climbing elastic band of 7 images, on which one wall moves by 1.42 Å to its next like place, everywhere at once. PET-MAD relaxed 4 starting paths, and DFT 1 of them, with steps that the potential proposed. All that was done again in r²SCAN and PBEsol, each from its own relaxed crystal. The values in LDA and HSE06 are single points on the main method's structures, stretched to each one's own lattice, which tend to agree better than separate relaxations would. Our DFT code's energies are on a 3×2×1 k-mesh through Γ, where the relaxations had it shifted, at a cutoff of 450 eV (300 in HSE06). Its search for lower electronic states was on for each of those points, which were closed shells, without spin. A real wall moves far more easily, by small nuclei and with the help of heat.", "numerical_checks": "In a few early wurtzites and PbTiO₃, VASP's wall energies and barriers on the same structures lay within 3% of these. In 19 walls a search three times as wide changed no energy by over 0.1%, and lowered no barrier by over 3.4 mJ/m² (7%). In short cells of 17 wurtzites and PbTiO₃ the RPA's wall energies lay 3 to 14% over r²SCAN's, and its barriers within 9%. In AgI, CuI and CuBr its energies were 25 to 290% higher, and its barriers up to 41%. In nine fluorites its energies lay within 3%, but for the Pbca wall's, which were about 10 mJ/m² (35 to 71%) lower, and its barriers were up to 54% higher. In longer cells GaN's values moved by under 1%, and the energy and barrier of PbTiO₃'s 90° wall by 1.5 and 11%.", "series": ["The 180° wall on (21-30), an IDB* with a kink every 2½ cells, whose step moves those kinks, in bulk MgSe that is strained across its polar axis, changing the biaxial strain"], "lab_check": "No measured barrier or binding energy was found, nor any directly measured wall energy, so those are unchecked. The main method met five of six marks on walls' structure and gap, which were set beforehand. At GaN's (10-10) wall one domain's Ga layers lie 7.5 pm along c from the other's N layers, against a measured 8 ± 1 (7% less), and the wall expands by 4.7 pm, against 0 ± 4, which is the miss (1.7% of the planes' spacing; Labat et al., doi:10.1021/acsnano.5b03857). That plane is lower than (11-20), as is seen. The gap there is unchanged within 0.4%, where luminescence suggests a fall of 0.55% (arXiv:1607.04036). That met its mark only barely, so small changes of a gap shouldn't be trusted. In GaN with 31% Sc, the steps between facing columns are 2% larger for the metals, and 15% smaller for N, than those imaged in a film that its authors modelled at that share (arXiv:2312.08645).", "wall_energy_mJ_per_m2": {"r²SCAN+rVV10": 69.6, "r²SCAN": 63.6, "PBEsol": 60.7, "LDA": 68.2, "HSE06": 59.5}, "barrier_to_one_step_mJ_per_m2": {"r²SCAN+rVV10": 44.0, "r²SCAN": 45.0, "PBEsol": 37.4, "LDA": 39.7, "HSE06": 43.6}, "agreement": "The methods agree on the sign of the wall's energy, and span 15% of the largest value. The methods agree on the sign of the barrier, and span 17% of the largest value.", "frame": "The wall lies in the xy plane, with the domain A above it and B below, and a step moves it upwards, so that B grows. From the non-polar parent, A's cations are shifted against its anions towards +x, and B's towards −x, and at a 90° wall both towards +z as well. A row is a line of atoms along x.", "in_r²SCAN+rVV10": {"single_domain": {"lattice_Å": {"a": 4.335, "c": 6.586}, "tensile_stress_GPa": {"a": 2.3, "c": 0.0}, "change_of_polarisation_as_the_wall_passes_by_Berry_phases_µC_per_cm2": 89.6}, "expansion_across_the_wall_pm": 7, "offset_of_A's_cation_lattice_from_B's_along_x_and_y_pm": [101, 0], "rows_across_the_wall": {"columns": "element, height above the wall (Å), shift along x (Å) from the middle of its three anions in the basal plane and the two along c", "rows": ["Mg -9.0 -0.710", "Mg -8.0 -0.710", "Mg -7.6 -0.710", "Mg -6.6 -0.709", "Mg -6.1 -0.712", "Mg -5.2 -0.710", "Mg -4.7 -0.713", "Mg -3.8 -0.703", "Mg -3.3 -0.705", "Mg -2.4 -0.696", "Mg -1.9 -0.629", "Mg -0.9 -0.618", "Mg -0.5 -0.621", "Mg 0.5 0.621", "Mg 0.9 0.618", "Mg 1.9 0.628", "Mg 2.4 0.696", "Mg 3.3 0.705", "Mg 3.8 0.703", "Mg 4.7 0.713", "Mg 5.2 0.710", "Mg 6.1 0.712", "Mg 6.6 0.709", "Mg 7.6 0.710", "Mg 8.0 0.709", "Mg 9.0 0.710"]}, "bonds_and_charges": {"about": "An ion's neighbours are the counter-ions within 1.27 times the mean of its three shortest bonds.", "in_a_domain": {"Mg": {"ions_by_number_of_neighbours": {"4": 2}, "shortest_mean_longest_bond_Å": [2.583, 2.597, 2.602], "least_and_most_Bader_charge": [1.66, 1.66]}, "Se": {"least_and_most_Bader_charge": [-1.66, -1.66]}}, "within_2.9_Å_of_the_wall": {"Mg": {"ions_by_number_of_neighbours": {"4": 8}, "shortest_mean_longest_bond_Å": [2.583, 2.598, 2.613], "least_and_most_Bader_charge": [1.66, 1.66]}, "Se": {"least_and_most_Bader_charge": [-1.66, -1.66]}}, "the_same_at_the_top_of_the_step": {"Mg": {"ions_by_number_of_neighbours": {"4": 8}, "shortest_mean_longest_bond_Å": [2.562, 2.615, 3.239], "least_and_most_Bader_charge": [1.66, 1.66]}, "Se": {"least_and_most_Bader_charge": [-1.66, -1.65]}}}, "step": {"wall's_area_in_the_cell_Å2": 75.5, "images'_energies_meV": [0, 95, 207, 154, 95, 154, 207, 94, 0], "share_of_the_step's_dipole_by_formal_charges": [0.0, 0.11, 0.28, 0.4, 0.5, 0.6, 0.72, 0.89, 1.0], "furthest_move": "Mg, by 1.01 Å", "order": "The cell's 2 moving rows go one after another.", "field_that_would_tilt_every_image_below_the_start_to_first_order_MV_per_cm": 14.0}}, "in_r²SCAN": {"lattice_Å": {"a": 4.349, "c": 6.617}, "tensile_stress_GPa": {"a": 2.3, "c": 0.0}, "change_of_polarisation_as_the_wall_passes_by_Berry_phases_µC_per_cm2": 89.7}, "in_PBEsol": {"lattice_Å": {"a": 4.347, "c": 6.546}, "tensile_stress_GPa": {"a": 1.9, "c": 0.0}, "change_of_polarisation_as_the_wall_passes_by_Berry_phases_µC_per_cm2": 87.7}, "band_edges": {"about": "On the k-mesh, with the potentials lined up in the middles of the domains.", "r²SCAN+rVV10": {"gap_of_a_single_domain_eV": 2.962, "gap_of_the_cell_with_walls_eV": 2.927, "shifts_of_its_valence_and_conduction_edges_eV": [0.04, 0.0]}, "HSE06": {"gap_of_a_single_domain_eV": 3.241, "gap_of_the_cell_with_walls_eV": 3.209, "shifts_of_its_valence_and_conduction_edges_eV": [0.04, 0.01]}}, "structure_in_r²SCAN+rVV10": {"about": "The atoms within 5.5 Å of the plane where the domains were joined, in Å.", "cell": [[6.586, 0.0, 0.0], [0.0, 11.469, 0.0], [-0.001, 4.095, 38.454]], "atoms": ["Mg -0.592 7.381 -5.238", "Se 3.411 7.369 -5.238", "Mg 2.698 9.826 -4.769", "Se 0.116 9.836 -4.754", "Mg -0.588 3.287 -3.812", "Se 3.415 3.277 -3.829", "Mg 2.703 5.728 -3.345", "Se 0.121 5.744 -3.346", "Mg -0.588 10.662 -2.381", "Se 3.415 10.639 -2.406", "Mg 2.697 1.621 -1.968", "Se 0.089 1.649 -1.921", "Mg -0.591 6.591 -0.998", "Se 3.385 6.545 -0.981", "Mg 2.699 8.994 -0.530", "Se 0.091 9.030 -0.487", "Mg 0.423 2.475 0.533", "Se 3.032 2.439 0.490", "Mg 3.714 4.878 1.000", "Se -0.262 4.924 0.983", "Mg 0.426 9.848 1.971", "Se 3.034 9.820 1.924", "Mg 3.712 0.808 2.384", "Se -0.291 0.830 2.409", "Mg 0.420 5.741 3.347", "Se 3.002 5.726 3.348", "Mg 3.711 8.182 3.816", "Se -0.292 8.192 3.832", "Mg 0.425 1.643 4.772", "Se 3.007 1.633 4.757", "Mg 3.716 4.089 5.240", "Se -0.287 4.100 5.240"]}, "run_times": ["r²SCAN+rVV10 relaxation of the unit cell in our DFT code, with starts or steps proposed by the learned potential PET-MAD, and its Berry phases, 2 runs (4 atoms): 28 to 45 s each on 8 vCPUs (AMD EPYC).", "r²SCAN+rVV10 relaxations and elastic bands of a clean wall in our DFT code, with starts or steps proposed by the learned potential PET-MAD (108 atoms): 1,079 s on 16 vCPUs (Intel Xeon).", "r²SCAN+rVV10 single points in our DFT code, with a search for lower electronic states (108 atoms): 253 s on 16 vCPUs (Intel Xeon).", "LDA relaxation of the unit cell in our DFT code, with starts or steps proposed by the learned potential PET-MAD, and its Berry phases, 2 runs (4 atoms): 39 to 45 s each on 8 vCPUs (AMD EPYC, Intel Xeon).", "LDA single points in our DFT code, with a search for lower electronic states (108 atoms): 163 s on 16 vCPUs (Intel Xeon).", "HSE06 relaxation of the unit cell in our DFT code, with starts or steps proposed by the learned potential PET-MAD, 2 runs (4 atoms): 22 to 87 s each on 8 vCPUs (AMD EPYC, Intel Xeon).", "HSE06 single points in our DFT code, with a search for lower electronic states (108 atoms): 2,674 s on 16 vCPUs (Intel Xeon).", "r²SCAN relaxation of the unit cell in our DFT code, with starts or steps proposed by the learned potential PET-MAD, and its Berry phases, 2 runs (4 atoms): 65 to 87 s each on 8 vCPUs (Intel Xeon).", "r²SCAN relaxations and elastic bands of a clean wall in our DFT code, with starts or steps proposed by the learned potential PET-MAD (108 atoms): 1,188 s on 16 vCPUs (Intel Xeon).", "r²SCAN single points in our DFT code, with a search for lower electronic states (108 atoms): 238 s on 16 vCPUs (Intel Xeon).", "PBEsol relaxation of the unit cell in our DFT code, with starts or steps proposed by the learned potential PET-MAD, and its Berry phases, 2 runs (4 atoms): 35 to 66 s each on 8 vCPUs (AMD EPYC, Intel Xeon).", "PBEsol relaxations and elastic bands of a clean wall in our DFT code, with starts or steps proposed by the learned potential PET-MAD (108 atoms): 769 s on 16 vCPUs (Intel Xeon).", "PBEsol single points in our DFT code, with a search for lower electronic states (108 atoms): 148 s on 16 vCPUs (Intel Xeon)."]}